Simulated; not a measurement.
{"formula": "Zr4AuGa3", "space_group": "Pmm2", "property": "Bader charges", "method": {"name": "r²SCAN, with Bader's analysis of the density", "program": "our DFT code", "known_error": "In our tests on over 100 crystals, our DFT code's and VASP's mean charges of an element differed by 0.01 e in the median, and by about 0.3 e at most, in perchlorates, where our DFT code's match a calculation with all the electrons."}, "notes": ["Sites are numbered by element in the order of the structure's list, and are given only where an element's atoms differ by 0.05 e or more.", "A Bader charge is not an oxidation state: in a salt it's usually smaller, and in an alloy it also counts how the atoms share the space.", "Our own script averages the atoms' charges, and gives any maximum of the density on a bond between two like atoms of a non-metal or metalloid to those atoms.", "Electrons between the atoms, as in an electride, count as an atom's unless the density has a maximum there.", "The values leave out spin–orbit coupling."], "values": {"mean_charges_e": {"Zr": 1.45, "Au": -1.96, "Ga": -1.28}, "charges_of_unlike_sites_e": {"Zr1": 1.42, "Zr2": 1.35, "Zr3": 1.39, "Zr4": 1.63, "Ga1": -1.08, "Ga2": -1.36, "Ga3": -1.38}, "mean_basin_volumes_Å3": {"Zr": 16.1, "Au": 27.0, "Ga": 21.9}}, "structure": {"cell": {"a": 3.89, "b": 3.895, "c": 10.377}, "sites": [["Zr", "1a", 0, 0, 0], ["Zr", "1b", 0, 0.5, 0.2812], ["Zr", "1c", 0.5, 0, 0.4893], ["Zr", "1d", 0.5, 0.5, 0.7866], ["Au", "1a", 0, 0, 0.7202], ["Ga", "1b", 0, 0.5, 0.5509], ["Ga", "1c", 0.5, 0, 0.2181], ["Ga", "1d", 0.5, 0.5, 0.0582]], "relaxed_in": "r²SCAN", "starting_structure": "a calculated one from the Alexandria database"}, "ground_state": {"method": "r²SCAN", "program": "our DFT code", "energy_above_hull_meV_per_atom": 47, "magnetic_order": "none"}, "run_times": {"this_property": ["Our DFT code, r²SCAN single point with Bader charges (8 atoms, 616 k-points): 44 s on 4 vCPUs (AMD EPYC)."]}}